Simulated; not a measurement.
{"formula": "Ca4GeN4", "space_group": "P2_1/c", "property": "point defect", "of": {"defect": "Al on Ge's site"}, "method": {"name": "HSE06 supercell at one k-point, with the atoms held where r²SCAN left them after a search in PBEsol, and corrected for its size", "program": "VASP 6.6.1, with our DFT code for the band gap and the permittivities, and pydefect 0.10.1 for the correction", "known_error": "Only two deep acceptors' levels were checked, which were 0.06 and 0.13 eV deeper than measured; it binds localised holes less deeply than our study in r²SCAN, by up to 2 eV in the widest gaps."}, "notes": ["Charges from +3 to −1 were calculated, in a supercell of 72 atoms whose images lie 11.0 Å apart. There, at one mean-value k-point, away from Γ, VASP relaxed 18 defect structures with PBEsol, and then, with r²SCAN, the best at each charge that the defect held. A relaxation stops, often at its first step in the second functional, once it is predicted to gain under 4 meV more in the first or 8 meV in the second, and that gain is counted. One that runs out of steps may have up to 50 meV left. The size correction (after Kumagai and Oba) uses a static permittivity of 13.9 to 17.0 by axis.", "VASP then ran HSE06 on six of the defect's structures and on the perfect cell, with the atoms held. Those are the states that were stable in r²SCAN or might become so, and the hybrid hasn't tested any other charge. The valence-band top is the perfect cell's highest level, moved by r²SCAN's step from its k-point to the true top, and the gap of 2.5 eV is HSE06's by our DFT code.", "Only the nearest neighbours are listed, so longer bonds may be left out.", "The remaining notes are on the crystal's structure and ground state.", "The gap in r²SCAN is typically 20 to 30% too narrow, by our tests."], "caution": "Some of these results are doubtful; see the notes after them.", "structure": {"cell": {"a": 9.232, "b": 6.027, "c": 11.107, "beta": 116.35}, "sites": [["Ca", "4e", 0.0476, 0.0766, 0.3793], ["Ca", "4e", 0.155, 0.0837, 0.1547], ["Ca", "4e", 0.3533, 0.656, 0.2303], ["Ca", "4e", 0.4222, 0.2443, 0.4557], ["Ge", "4e", 0.2304, 0.6405, 0.4473], ["N", "4e", 0.0884, 0.7466, 0.5144], ["N", "4e", 0.1643, 0.0846, 0.8135], ["N", "4e", 0.3024, 0.612, 0.8839], ["N", "4e", 0.4036, 0.5188, 0.6096]], "relaxed_in": "r²SCAN", "starting_structure": "a measured one from the Crystallography Open Database"}, "values": {"host_band_gap_eV": 2.46, "stable_charges": null, "transition_levels": [{"charges": "+2/0", "above_valence_band_eV": null, "below_conduction_band_eV": null}, {"charges": "0/-1", "above_valence_band_eV": 0.75, "below_conduction_band_eV": 1.7}]}, "ground_state": {"method": "r²SCAN", "program": "our DFT code", "energy_above_hull_meV_per_atom": 0, "magnetic_order": "none"}, "notes_on_the_results": {"notes": ["The study in r²SCAN has these doubts. The closed shell at a charge of +1 came out unstable beside a stable open one, from whose structure it wasn't started. So a lower form or spin of it may have been missed, and its energy and levels aren't settled. By this method a hole also traps itself in the perfect crystal, by 0.27 eV, so no more than the rest of its depth binds it to the defect. The hybrid ran only on its structures, so a level beside a charge of +1 isn't settled here either.", "As the Fermi level rises through the gap, the defect's charge seems to go from +2 to 0, then −1. (+2/0) isn't settled, and came out 0.58 eV above the valence-band top and 1.88 eV below the conduction-band bottom. It takes more than one electron at once, but there the charge +1 lies 0.02 eV higher, so near that a negative U isn't shown. (0/−1) lies 0.75 eV above the valence-band top and 1.70 eV below the conduction-band bottom.", "Counting from the valence-band top, the study from r²SCAN's energies, in the same gap, has (+2/0) unsettled at 0.42 eV; (0/−1) at 0.86 eV. That study's energy at a charge of 0 isn't plain r²SCAN's, whose self-interaction tends to spread a carrier. The trapped hole's energy is taken from its orbital, as calculated in the same structure without that carrier. Not all of that study's levels are settled.", "At a charge of −1, it has 4 N at 1.90 to 1.97 Å, where Ge had 4 N at 1.88 to 1.95 Å. At a charge of 0, with one unpaired electron and 87% of the atoms' spin on two N, it has 4 N at 1.89 to 1.96 Å, where Ge had 4 N at 1.88 to 1.95 Å. At a charge of +2, with one unpaired electron and 86% of the atoms' spin on two N, it has 4 N at 1.81 to 1.95 Å, where Ge had 4 N at 1.88 to 1.95 Å, and lies 0.3 Å off the site, and one N atom has moved 1.4 Å off its site, and two N have formed a bond of 1.44 Å.", "At a charge of +3, HSE06 leaves a force of 2.0 eV/Å, net of any in the perfect cell, on an atom of a localised state that misses being stable by 0.42 eV, so that state might gain up to some tenths of an eV by relaxing. With self-interaction taken out, the study in r²SCAN traps a hole 0.86 eV from the valence-band top, at a charge of 0. Methods can differ by half an eV or more on such a carrier, even on one structure.", "HSE06 often makes so wide a gap too narrow, by a few tenths of an eV or, in the widest, by over 2 eV, so levels may lie further from one edge or both than is given, and one just inside the true gap may be missed."]}, "run_times": {"this_property": ["Our DFT code, r²SCAN single point (36 atoms, 16 k-points): 25 s on 4 vCPUs (Intel Xeon 6975P-C).", "Our DFT code, HSE06 single point (36 atoms, 16 k-points): 2.5 min on 32 vCPUs (Intel Xeon).", "Our DFT code, r²SCAN single point with band energies (36 atoms, 50 k-points, bands at 4 k-points): 47 s on 4 vCPUs (Intel Xeon 6975P-C).", "Our DFT code, r²SCAN DFPT Γ-point phonons, permittivity and Born charges with their ground state (36 atoms, 36 k-points, further k-points of its own for the field's response): 10 s on one H100 GPU.", "pydefect, finite-size charge corrections, 30 runs: 2 to 3 s each on 4 vCPUs (AMD EPYC), summing to 73 s.", "Its runs, timed or not, include those on the perfect crystal, and the semilocal search for the defect's structures."]}}